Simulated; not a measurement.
{"formula": "SrPd2Al9", "space_group": "P6/mmm", "property": "Bader charges", "method": {"name": "r²SCAN, with Bader's analysis of the density", "program": "our DFT code", "known_error": "In our tests on over 100 crystals, our DFT code's and VASP's mean charges of an element differed by 0.01 e in the median, and by about 0.3 e at most, in perchlorates, where our DFT code's match a calculation with all the electrons."}, "notes": ["Sites are numbered by element in the order of the structure's list, and are given only where an element's atoms differ by 0.05 e or more.", "A Bader charge is not an oxidation state: in a salt it's usually smaller, and in an alloy it also counts how the atoms share the space.", "Our own script averages the atoms' charges, and gives any maximum of the density on a bond between two like atoms of a non-metal or metalloid to those atoms.", "Electrons between the atoms, as in an electride, count as an atom's unless the density has a maximum there."], "structure": {"cell": {"a": 8.119, "c": 4.011}, "sites": [["Sr", "1a", 0, 0, 0], ["Pd", "2c", "1/3", "2/3", 0], ["Al", "3f", 0.5, 0, 0], ["Al", "6m", 0.2076, 0.4152, 0.5]], "relaxed_in": "r²SCAN", "starting_structure": "a calculated one from the Alexandria database"}, "values": {"mean_charges_e": {"Sr": 1.35, "Pd": -4.45, "Al": 0.84}, "charges_of_unlike_sites_e": {"Al1": 1.43, "Al2": 0.54}, "mean_basin_volumes_Å3": {"Sr": 21.3, "Pd": 35.9, "Al": 15.1}}, "ground_state": {"method": "r²SCAN", "program": "our DFT code", "energy_above_hull_meV_per_atom": 74, "magnetic_order": "none"}, "notes_on_the_results": {"notes": ["The remaining notes are on the crystal's structure and ground state.", "Another structure of this formula, one from Alexandria in space group I4_1/amd, lies 51 meV per atom below the crystal."]}, "run_times": {"this_property": ["Our DFT code, r²SCAN single point with Bader charges (12 atoms, 432 k-points): 55 s on 4 vCPUs (Intel Xeon)."]}}